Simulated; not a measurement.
{"formula": "ThCoSi3", "space_group": "I4mm", "property": "relaxed structure and formation energy", "method": {"name": "r²SCAN", "program": "our DFT code", "known_error": "On alloys and other crystals with few anions or none in our tests, it missed measured formation enthalpies by 0.05 eV per atom and volumes by 1.5% on average. Its competing phases and elements may have used one too. Put on one zero, their energies agreed within 0.13 meV per atom in nine of ten, but about one magnetic run in fifty ended in another state."}, "notes": ["A learned potential took the relaxation's first steps, and DFT finished it. No distortion of lower symmetry was looked for, except any that an order of spins or orbitals brings, so the crystal may be unstable against one.", "The values with spin–orbit coupling rest on a further run, with no atom moved. All the others leave it out. In our tests on ThN and ThTe, the coupling raised the formation energy by 0.01 eV per atom in our DFT code, but by 0.06 and 0.03 in VASP.", "The hull is built from a list of measured and predicted phases of these elements, in the same method. Most of those were relaxed by a learned potential and then loosely by DFT, which in a few left the potential's cell as it was.", "In our tests the cohesive energies of 22 transition metals missed by 0.4 eV per atom on average, and a compound carries its elements' errors in proportion.", "In our tests the cohesive energies of Th to Cm missed by up to 1 eV per atom.", "The states at the Fermi level are averaged over about 0.1 eV.", "A label such as Si1 counts that element's sites, in the structure's order.", "The formation energy is relative to fcc Th, ferromagnetic fcc Co (lower in r²SCAN than its usual form) and diamond Si.", "Our list of phases has no other structure of this formula, so none was compared.", "r²SCAN puts the magnetic metals Cr, Fe and Co too low in energy beside many of their compounds, so one that has been made can seem unstable, most of all where that element is among its competing phases. In our tests, the formation energies of CoSb, Co₂P, Zr₂Co, HfCo₂, FeGe, FeSi and Cr₃Si lay about 0.1 to 0.2 eV per atom above measured ones, but those of Pt's alloys with Cr or Fe (CrPt₃, FePt, FePt₃ and Fe₃Pt) lay about as far below.", "Thorium has no stable isotope, so this crystal is radioactive."], "structure": {"cell": {"a": 4.158, "c": 9.441}, "sites": [["Th", "2a", 0, 0, 0], ["Co", "2a", 0, 0, 0.3393], ["Si", "2a", 0, 0, 0.5798], ["Si", "4b", 0, 0.5, 0.2409]], "relaxed_in": "r²SCAN", "before_relaxation": {"source": "a calculated one from the Materials Project", "space_group": "I4mm", "cell": {"a": 4.157, "c": 9.442}, "sites": [["Th", "2a", 0, 0, 0], ["Co", "2a", 0, 0, 0.34], ["Si", "2a", 0, 0, 0.5804], ["Si", "4b", 0, 0.5, 0.2413]]}}, "values": {"formation_energy_eV_per_atom": -0.635, "energy_above_hull_meV_per_atom": 0, "cohesive_energy_eV_per_atom": 5.57, "band_gap_eV": 0.0, "states_at_fermi_level_per_eV_per_atom": 0.31, "unenhanced_sommerfeld_coefficient_mJ_per_K2_per_mol_of_atoms": 0.72, "density_g_per_cm3": 7.63, "volume_Å3_per_atom": 16.32, "magnetic_order": "none", "formation_energy_with_spin_orbit_eV_per_atom": -0.634, "band_gap_with_spin_orbit_eV": 0.0, "states_at_fermi_level_with_spin_orbit_per_eV_per_atom": 0.3, "dimensions_of_bonding": 3, "is_polar": true, "nearest_neighbours_Å": {"Co–Si": 2.27, "Th–Si": 3.04}, "neighbours": {"Th": "12 Si (4 at 3.04, 4 at 3.08 and 4 at 3.21 Å) and 5 Co (1 at 3.20 and 4 at 3.31 Å)", "Co": "5 Si (1 at 2.27 and 4 at 2.28 Å) and 5 Th (1 at 3.20 and 4 at 3.31 Å)", "Si1": "1 Co at 2.27 Å, 4 Si at 2.58 Å and 4 Th at 3.04 Å", "Si2": "2 Co at 2.28 Å (132° apart), 2 Si at 2.58 Å and 4 Th (2 at 3.08 and 2 at 3.21 Å) [4 more Si at 2.94 Å]"}, "lowest_mixture_of_other_formulas": [{"formula": "ThCoSi2", "space_group": "Cmcm", "share_of_atoms": 0.4, "formation_energy_eV_per_atom": -0.768, "structure_is_from": "the Materials Project"}, {"formula": "CoSi2", "space_group": "Fm-3m", "share_of_atoms": 0.3, "formation_energy_eV_per_atom": -0.401, "structure_is_from": "the Materials Project"}, {"formula": "ThSi2", "space_group": "P6/mmm", "share_of_atoms": 0.3, "formation_energy_eV_per_atom": -0.628, "structure_is_from": "the Materials Project"}], "energy_above_that_mixture_meV_per_atom": -19}, "notes_on_the_results": {"notes": ["The relaxed crystal is itself among the listed phases, one from the Materials Project, and the Materials Project or the COD lists a sample in its space group.", "No lower state came from starting with parallel or opposed spins."]}, "run_times": {"relaxation_and_ground_state": ["Our DFT code, r²SCAN single point, 12 runs: from 4 s (5 atoms, 512 k-points, light settings) to 68 s (10 atoms, 256 k-points, spin-polarised, light settings) on 4 vCPUs, summing to 3.6 min.", "Our DFT code, r²SCAN relaxation, 2 runs (5 atoms): 12 s (512 k-points, 5 steps) and 15 s (1,152 k-points, 3 steps) on 4 vCPUs (Intel Xeon).", "Our DFT code, r²SCAN single point with band energies (5 atoms, 600 k-points, bands at 284 k-points): 21 s on 4 vCPUs (Intel Xeon 6975P-C).", "Our DFT code, r²SCAN single point with density of states (5 atoms, 243 k-points, 1,944-point k-mesh for the density of states): 10 s on 4 vCPUs (Intel Xeon 6975P-C).", "Our DFT code, r²SCAN+SOC single point with density of states (5 atoms, 243 k-points, 1,944-point k-mesh for the density of states): 21 s on 4 vCPUs (AMD EPYC 9R45).", "Together these used 20 vCPU-minutes."]}}